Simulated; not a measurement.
{"step": "star-C4* → CCC* + C*", "abbreviations": {"star-C4": "three bare carbon atoms around a fourth, C4"}, "face": "θ-CuAl₂(001)", "about": "Part of a survey of atoms and small clusters of C, B, Si and P, some with N or O, which a precursor or co-reactant might leave in the thermal atomic layer deposition of CuAl2 on itself. The slab was cut from the crystal at rev-vdW-DF2's lattice (a = 6.044, c = 4.870 Å), and is 7.1 Å thick, with its lowest 55% of atoms held and Al outermost. In rev-vdW-DF2 it had the lowest surface energy of 29 endings of 9 low-index faces that aren't polar, each in its smallest cell, at chemical potentials midway between those of the film's equilibria with its two neighbouring solids. In rev-vdW-DF2's tests of this slab with Cl, CO and an adatom, a finer k-mesh than the energies' moved an energy of adsorption by up to 0.07 eV (5.8%), a wider cell (where the site was the same) by 0.02 eV (1.8%), and more held layers by 0.10 eV (8.0%), where the percentages are of those energies' mean size. The film is taken to be this form of the crystal, though it may grow in another, or be amorphous.", "method": "Plane-wave PAW DFT in our DFT code. rev-vdW-DF2 made the structures and vibrations, from starts that learned potentials proposed, and r²SCAN+rVV10, optB88-vdW and RPBE are single points on those structures. optB88-vdW is close kin to rev-vdW-DF2, so their agreement shows little, and RPBE has no dispersion, so it binds large fragments too weakly. A star marks what is adsorbed. Each fragment is alone in its cell on a clean face, where a film that grows is crowded and rough. Energies are electronic, with no zero-point energy unless they say so. The slab is Al64Cu24, with its lowest 48 atoms held, in a cell of 1.46 nm² by 22.5 Å, with a dipole correction. Its k-mesh is 3×3 for structures and 3×3 for energies, which are extrapolated from a Gaussian smearing of 0.2 eV. Each energy had a search for lower electronic states. rev-vdW-DF2's also tested for a magnet, and the other methods have spin only where it found one. Wavenumbers are with the slab held still, so by the reduced mass the stretch of a bond to one of its atoms is too low, by up to about half where that atom is much the lighter. Reactants and products are each at their lowest found, and apart, from runs that aren't among those timed here. Atoms count as bonded within 1.22 times the sum of their covalent radii plus 0.1 Å, and hollows of different stacking aren't told apart.", "search": "The learned potential PET-MAD began 18 scans and 40 guesses with the bonds half made, and refined the lowest, which it also tried at 24 other places. Another learned potential climbed from 32 copies of the lowest tops. DFT tried 3 of the lowest paths, and a lower one may exist. Moves between sites and conformers are taken to be faster than the step. One calculator jumped between all these structures, which is the likely cause of any warning on its trajectory's energy.", "known_errors": ["Against 15 barriers of small molecules on Ru, Rh, Ir and NiAl, derived from measurements (three are those of functionals that match molecular beams, one of them RPBE), the mean absolute error was 0.41 eV (46% of the mean size) in rev-vdW-DF2, 0.50 (55%) in r²SCAN+rVV10, 0.35 (39%) in optB88-vdW and 0.16 (18%) in RPBE. On average rev-vdW-DF2 put the 7 from the gas 0.56 eV (77%) too low, the 5 splittings on the surface 0.29 eV (31%) too low and the 3 recombinations 0.28 eV (22%) too high. In rev-vdW-DF2, 29 differences between them of over 0.2 eV (0.87 on average) were 58% off, and 86% had the right sign. So rev-vdW-DF2 missed our pass mark (0.2 eV and 25%, with differences under 50% off and 85% right in sign). RPBE met it. Trends between faces are barely tested. No measured case had a halogen, a precursor or a large ligand, or was on Mo or a silicide.", "No measured case had B, Si, P, a bare cluster or a C–C scission, and the error in an energy of formation grows with each atom.", "A random 162 steps were searched again on PET-MAD alone, about three times as hard and from another seed. In rev-vdW-DF2 its top was over 0.1 eV lower (about 14% of a typical barrier) in 24, and that much higher in 11. Only 10 of the lower ones were converged saddles that lead to the products, and those were at most 0.5 eV lower.", "As a test of the program alone, VASP made r²SCAN+rVV10 single points on the same structures for 1099 steps of smaller fragments without spin. Its barriers differed from our DFT code's by a mean 0.004 eV (0.6% of their mean size), and by at most 0.03."], "outcome": "The top is a saddle that was converged on DFT's forces, with a negative curvature along its mode. DFT relaxations from its two sides gave the structures before and after it. Those could stop at 0.05 eV/Å, so either may be a shelf and no true minimum.", "top_above_the_reactants_eV": {"rev-vdW-DF2": 0.63, "r²SCAN+rVV10": 0.69, "optB88-vdW": 0.57, "RPBE": 0.61, "range": "0.12 eV, 19% of their mean size (0.12 eV without RPBE)"}, "reaction_energy_eV": {"rev-vdW-DF2": -0.96, "r²SCAN+rVV10": -1.02, "optB88-vdW": -1.08, "RPBE": -1.34, "range": "0.38 eV, 35% of their mean size (0.12 eV without RPBE)", "signs": "agree"}, "rates": {"about": "By transition-state theory, at kT/h over the highest in free energy of the top and the two sides, with no tunnelling, diffusion or count of equivalent paths. Where two fragments meet, a constant is per site, and is to be multiplied by both coverages. The adsorbate's atoms vibrate harmonically on a rigid slab, with imaginary modes and those under 50 cm⁻¹ raised to that, which understates the entropy of what is loosely bound.", "°C": [200, 300, 400], "forward": {"rev-vdW-DF2_zero_point_change_to_the_top_eV": -0.05, "rev-vdW-DF2_prefactor_over_the_top_at_300_°C_per_s": "1.0e+13", "log10_rate_constant_per_s": {"rev-vdW-DF2": [6.8, 7.9, 8.7], "r²SCAN+rVV10": [6.1, 7.4, 8.3], "optB88-vdW": [7.4, 8.4, 9.1], "RPBE": [7.0, 8.1, 8.9], "range": [1.3, 1.0, 0.8], "range_without_RPBE": [1.3, 1.0, 0.8]}}, "backward": {"rev-vdW-DF2_zero_point_change_to_the_top_eV": -0.05, "rev-vdW-DF2_prefactor_over_the_top_at_300_°C_per_s": "6.9e+12", "log10_rate_constant_per_s": {"rev-vdW-DF2": [-3.6, -0.7, 1.4], "r²SCAN+rVV10": [-4.8, -1.7, 0.5], "optB88-vdW": [-4.3, -1.3, 0.9], "RPBE": [-7.4, -3.8, -1.3], "range": [3.8, 3.1, 2.7], "range_without_RPBE": [1.2, 1.0, 0.9]}}}, "in_rev-vdW-DF2": {"apart": {"star-C4*": "C to 3 Al and 1 Cu; C to 2 Al and 1 Cu (×2); C to 3 Al", "C*": "C to 4 Al and 1 Cu", "CCC*": "C to 2 Al (×3)"}, "along_the_path": {"before": {"eV_against_the_top_on_the_structures_mesh": -0.62, "parting_C1–C2_Å": 1.5, "bonded": "C to 3 Al; C to 2 Al and 1 Cu (×2); C to 3 Al and 1 Cu"}, "top": {"eV_against_the_top_on_the_structures_mesh": 0.0, "parting_C1–C2_Å": 2.06, "bonded": "C to 3 Al (×2); C to 2 Al and 1 Cu (×2)"}, "after": {"eV_against_the_top_on_the_structures_mesh": -1.22, "parting_C1–C2_Å": 3.04, "bonded": "C to 3 Al and 1 Cu; C to 1 Al and 1 Cu; C to 3 Al; C to 2 Al and 1 Cu"}}, "at_the_top": {"bonds_to_the_slab_Å": {"C1–Al(s)": [1.94, 1.95, 1.98], "C2–Cu(s)": [2.25], "C2–Al(s)": [2.31, 2.48], "C3–Al(s)": [2.05, 2.07, 2.07], "C4–Al(s)": [1.96, 2.0], "C4–Cu(s)": [2.05]}, "own_bonds_Å": {"C2–C3": 1.39, "C2–C4": 1.39}, "bader_charge_e": -5.42, "bader_charges_e": {"C1": -2.17, "C2": -0.27, "C3": -1.61, "C4": -1.37}, "work_function_eV": {"clean": 4.06, "with_it": 4.27}, "d_band_centre_of_the_bonded_atoms_when_clean_eV": -3.8, "largest_move_of_a_slab_atom_Å": 1.59, "wavenumbers_cm-1": "339i 258 277 314 393 462 493 521 627 680 1018 1354", "structure_Å": "C1 0.00 0.00 1.16; C2 -0.08 2.05 0.94; C3 1.15 2.69 1.03; C4 -1.44 2.29 0.81; Al(s) 0.35 -1.56 0.05; Al(s) 1.79 0.74 1.30; Al(s) -1.84 0.36 0.51; Cu(s) -0.82 2.53 -1.13; Al(s) 0.51 4.54 0.33; Al(s) 2.81 3.06 -0.12; Al(s) -2.88 3.49 0.25"}}, "doubts": ["Some of these results are doubtful; see the notes after them."], "notes_on_the_results": {"doubts": ["star-C4* moves an atom of the slab by 1.47 Å, so it doesn't simply lie on the face as that was cut.", "CCC* moves an atom of the slab by 0.86 Å, so it doesn't simply lie on the face as that was cut.", "The top moves an atom of the slab by 1.59 Å, so it doesn't simply lie on the face as that was cut."]}, "run_times": ["a search for a fragment's poses with the learned potential PET-MAD (92 atoms): 596 s on 16 vCPUs (AMD EPYC).", "a search for a step's saddles with the learned potential PET-MAD (92 atoms): 599 s on 16 vCPUs (Intel Xeon).", "rev-vdW-DF2 search for a saddle and its ends in our DFT code, with the learned potential PET-MAD choosing the steps (92 atoms): 1,980 s on 16 vCPUs (Intel Xeon).", "rev-vdW-DF2 relaxation of a slab in our DFT code (88 atoms): 45 s on 16 vCPUs (AMD EPYC).", "rev-vdW-DF2 single point on a slab in our DFT code, with a search for lower electronic states, 3 runs (88 to 92 atoms): 23 to 532 s each on 16 vCPUs (AMD EPYC, Intel Xeon).", "r²SCAN+rVV10 single point on a slab in our DFT code, with a search for lower electronic states, 2 runs (88 to 92 atoms): 96 to 134 s each on 16 vCPUs (AMD EPYC).", "optB88-vdW single point on a slab in our DFT code, with a search for lower electronic states, 2 runs (88 to 92 atoms): 29 to 66 s each on 16 vCPUs (AMD EPYC, Intel Xeon).", "RPBE single point on a slab in our DFT code, with a search for lower electronic states, 2 runs (88 to 92 atoms): 28 to 42 s each on 16 vCPUs (AMD EPYC).", "searches for saddles and their ends with a learned potential, and not DFT (92 atoms): 10 s on one shared H100.", "rev-vdW-DF2 force constants of an adsorbate by finite differences in our DFT code (92 atoms): 783 s on 16 vCPUs (Intel Xeon)."]}